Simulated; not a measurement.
{"formula": "EuVO4", "space_group": "I4_1/a", "property": "electric field gradients and quadrupole couplings", "method": {"name": "r²SCAN", "program": "dft", "known_error": "In our tests on 74 crystals, none a known magnet or with a U, 83 quadrupole couplings lay typically 10% from the measured ones, but small ones can be far off, and in four salts with nearly degenerate d orbitals Fe's Mössbauer splittings were mostly 1.6 to 3 times too large."}, "notes": ["The gradients are for atoms at rest. Vzz is the tensor's principal value of largest size. A coupling is the size of eQVzz/h, for the isotope's tabulated quadrupole moment Q (Stone, IAEA, INDC(NDS)-0833, 2021).", "Spin–orbit coupling is left out, which can move the gradients at and beside Eu. In our tests it moved some heavy elements' by next to nothing, and Bi's in Bi₂Se₃ by over half.", "The gradients are those of the magnetic state, whose order, uneven filling of the orbitals or slight distortion can give a site a gradient or an asymmetry that the structure's symmetry forbids. Where it makes a site's atoms differ, the largest is given. An NQR line leaves out the hyperfine field of that order, which would split it.", "The remaining notes are on the crystal's structure and ground state.", "A real form can lie above another if it is made at high pressure or temperature. DFT can also misrank two forms, as r²SCAN puts rutile above anatase, and hcp Co above bcc.", "r²SCAN puts Eu's filled 4f levels too high, which narrows the gap of a compound of divalent Eu or closes it, and its volume can be 5% too small. It also binds trivalent Eu too weakly, by about 0.6 eV for each Eu atom beyond its usual error, in our test against measurement.", "Beside the open 4f shell of trivalent Ce, Eu or Yb, the gap in r²SCAN usually opens at the 4f levels, and was 4 to 8 times too narrow in our tests on five oxides.", "r²SCAN can choose the wrong magnetic order, or give one to a crystal that really has none."], "caution": "The crystal's structure or ground state is in some doubt; see the notes after the results.", "structure": {"origin_choice": 2, "cell": {"a": 5.094, "c": 11.4}, "sites": [["Eu", "4a", 0, 0.25, 0.125], ["V", "4b", 0, 0.25, 0.625], ["O", "16f", 0.1404, 0.0007, 0.7054]], "relaxed_in": "r²SCAN", "starting_structure": "a calculated one from the Materials Project"}, "values": {"sites": {"Eu": {"Vzz_1e21_V_per_m2": null}, "V": {"Vzz_1e21_V_per_m2": 4.28, "asymmetry": 0.0, "Vzz_axis": "along c", "isotope": "51V", "quadrupole_coupling_size_MHz": 5.38, "highest_NQR_line_MHz": 1.15}, "O": {"Vzz_1e21_V_per_m2": 2.89, "asymmetry": 0.7, "isotope": "17O", "quadrupole_coupling_size_MHz": 1.79, "highest_NQR_line_MHz": 0.497}}}, "ground_state": {"method": "r²SCAN", "program": "dft", "energy_above_hull_meV_per_atom": 12, "magnetic_order": "ferromagnetic", "kind_of_order_is_decided_in_this_method": false}, "notes_on_the_results": {"notes": ["In 10²¹ V/m², Vzz comes out as −8.22 (asymmetry 0.00) at Eu. That isn't given as a value, since the f shell isn't half full, and this calculation can't be relied on for which of its orbitals are filled.", "By Löwdin's projections, V's d orbitals hold 3.23 electrons, and dxy + dx²−y² − (dxz + dyz)/2 − dz² is +0.07, with z along the axis of Vzz. These counts move charge from anions to cations, so they compare only between sites with like neighbours, and to about 0.03 electron. A positive imbalance makes Vzz more positive, but uneven p orbitals, which aren't counted, often outweigh it.", "The remaining notes are on the crystal's structure and ground state.", "The crystal lies 12 meV per atom above another structure of this formula, one from the Materials Project in space group I4_1/amd.", "Its Eu has a moment of about 6 μB, which marks it as trivalent, or nearly so. The real trivalent ion has no moment in its ground state, since its orbital moment, which is left out here, cancels its spin. r²SCAN also puts its one empty majority-spin 4f level at or just above the Fermi level, which closes any real gap or makes it far too narrow.", "The magnetic order is undecided, since the lowest states are too close to rank with confidence.", "The gap depends on the order: in r²SCAN and on the same k-points, another state, with opposed spins and no net moment, has a gap that is 0.08 eV wider."]}, "run_times": {"this_property": ["r²SCAN single point with electric field gradients (12 atoms, 256 k-points, spin-polarised): 71 s on 4 vCPUs (AMD EPYC).", "r²SCAN single point (12 atoms, 256 k-points, spin-polarised): 61 s on 4 vCPUs (AMD EPYC).", "Together these used 8.8 vCPU-minutes."]}}